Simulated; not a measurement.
{"formula": "K2ZnCl2F2", "space_group": "I4/mmm", "property": "refractive index and optical absorption", "method": {"name": "r²SCAN by independent particles, moved to HSE06's gap, without excitons, local fields, phonons or spin–orbit coupling", "program": "dft", "known_error": "In our tests on 54 crystals with direct gaps over 1.2 eV, it missed the refractive index measured below the gap by 3% on average, while Abbe numbers were about a quarter too high, and absorption near the edge was often only half the measured."}, "notes": ["The onsets rest on HSE06's gap, which is too narrow in such halides, and leave out excitons, which lower a real edge and so take back part of that error. In our tests on five, that gap lay from 1.5 eV under the measured edge of absorption to 0.3 above it.", "The remaining notes are on the crystal's structure and ground state.", "The gap of a halide in r²SCAN is typically 25 to 35% too narrow, by our tests."], "structure": {"cell": {"a": 4.282, "c": 14.925}, "sites": [["K", "4e", 0, 0, 0.3763], ["Zn", "2a", 0, 0, 0], ["Cl", "4e", 0, 0, 0.1585], ["F", "4c", 0, 0.5, 0]], "relaxed_in": "r²SCAN", "starting_structure": "a calculated one, made by putting other elements into a structure from the Materials Project or the Crystallography Open Database and relaxing it with the learned potential PET-OMat"}, "values": {"refractive_index_at_long_wavelengths": 1.6, "electronic_permittivity": 2.56, "refractive_index_at_589_nm": 1.61, "refractive_index_at_589_nm_by_polarisation": {"across c": 1.59, "along c": 1.65}, "birefringence_at_long_wavelengths": 0.055, "birefringence_at_589_nm": 0.06, "abbe_number": 57, "onset_of_direct_absorption_at_1_per_μm_eV": 6.2, "onset_above_band_gap_eV": 0.16, "onset_of_direct_absorption_at_10_per_μm_eV": 7.06, "direct_absorption_at_589_nm_per_μm": 0, "efficiency_of_an_ideal_solar_cell_0.5_μm_thick_by_direct_absorption_percent": 0.0}, "ground_state": {"method": "r²SCAN", "program": "dft", "energy_above_hull_meV_per_atom": 16, "magnetic_order": "none"}, "notes_on_the_results": {"notes": ["Every transition is moved up by 0.94 eV, which makes the least direct gap 6.12 eV, as in HSE06. The band gap in HSE06 is 6.04 eV, and without phonons nothing is absorbed between the two.", "The transition across r²SCAN's least direct gap, at Γ, is allowed: its Kane energy 2|p|²/m is 1.53 eV, as a mean over polarisations (2.3 across c and 0.00 along c). That is summed over the 2 transitions within about 0.03 eV of the lowest.", "Some polarisation reaches 1 per μm at 6.16 eV, and at 6.52 eV all of them do, a spread of 0.36 eV. By axis, it is first reached at 6.16 eV across c and 6.52 eV along c.", "Up to 13 eV, the mean ε₂, smoothed by 0.1 eV, has peaks of 3.5 at 9.8 eV and 4.0 at 12.2 eV."]}, "run_times": {"this_property": ["HSE06 single point with band energies (7 atoms, 75 k-points, bands at 5 k-points): 7 s on 16 vCPUs (Intel Xeon).", "r²SCAN single point with independent-particle optics (7 atoms, 147 k-points, 57 bands, k·p interpolation between the k-points): 20 s on 4 vCPUs (Intel Xeon).", "r²SCAN single point with independent-particle optics (7 atoms, 147 k-points, 1 k-point for the optics, 17 empty bands): 8 s on 4 vCPUs (Intel Xeon).", "Together these used 3.7 vCPU-minutes."]}}